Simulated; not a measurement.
{"series": "Fluorite oxides with 2 Sr on cation sites and 2 anion vacancies, in a cell of 32 formula units, as a (001) film at 0% strain", "what_changes": "the host", "about": "These values are gathered from the members' own records, and the series may have further members that aren't given here. A pair of members is compared in the methods that have both. The methods disagree on it if two put it in opposite orders, each by more than any stated margin, and it's otherwise too close to tell if one is within that margin. Signs are counted likewise. A percentage is null where the mean size is within the margin. Agreement between methods doesn't show that they're right.", "quantities": [{"quantity": "the monoclinic (P2₁/c) phase's energy over that of the polar phase in the film's named orientation, in meV per formula unit", "methods_and_checks": ["DFT, from structures that the learned potential PET-MAD proposed. Each semilocal functional has its own relaxations, and any other method is a single point on those of r²SCAN+rVV10. A film is a bulk cell, strained from its own composition's stress-free polar phase. This phase takes its lowest orientation on that plane in r²SCAN+rVV10, while the polar one that it's set against isn't turned. The other methods mostly keep that orientation, which needn't be their lowest. The nearest checks against measurements follow, for r²SCAN+rVV10. The tetragonal phase's energy over the monoclinic's at 0 K, against the heats of that change in hot HfO2 and ZrO2: 28% too high on 2 values (mark 30%); the change is 98% off. This missed our marks. Whether the dopants with which one lab found a high remanent polarisation (Y, La, Sr, Ba, Nd, Sm and Er) favour polar over monoclinic HfO2, at 6.25%, more than those with a low one (Al, Ga, In, Mg, Co and Ni): 42 of 42 pairs go the right way. This met our marks. The order within either group wasn't tested. Which way HfO2's phases move with more Y, Sr, Ba, Mg or Ce, against experiment: 5 of 6 go the right way. This met our marks. The wrong one is Mg's."], "members": [{"member": "Hf0.5Zr0.5O2", "r²SCAN": -23.4, "PBEsol": -25.5, "LDA": -14.3, "HSE06": -31.4}, {"member": "HfO2", "r²SCAN": -9.1, "PBEsol": -11.5, "LDA": -0.1, "HSE06": -16.3}, {"member": "ZrO2", "r²SCAN": -3.9, "PBEsol": -8.8, "LDA": 3.2, "HSE06": -14.3}]}, {"quantity": "the tetragonal (P4₂/nmc) phase's energy over that of the polar phase in the film's named orientation, in meV per formula unit", "methods_and_checks": ["DFT, from structures that the learned potential PET-MAD proposed. Each semilocal functional has its own relaxations, and any other method is a single point on those of r²SCAN+rVV10. A film is a bulk cell, strained from its own composition's stress-free polar phase. This phase takes its lowest orientation on that plane in r²SCAN+rVV10, while the polar one that it's set against isn't turned. The other methods mostly keep that orientation, which needn't be their lowest. The nearest checks against measurements follow, for r²SCAN+rVV10. The tetragonal phase's energy over the monoclinic's at 0 K, against the heats of that change in hot HfO2 and ZrO2: 28% too high on 2 values (mark 30%); the change is 98% off. This missed our marks. Whether the dopants with which one lab found a high remanent polarisation (Y, La, Sr, Ba, Nd, Sm and Er) favour polar over monoclinic HfO2, at 6.25%, more than those with a low one (Al, Ga, In, Mg, Co and Ni): 42 of 42 pairs go the right way. This met our marks. The order within either group wasn't tested. Which way HfO2's phases move with more Y, Sr, Ba, Mg or Ce, against experiment: 5 of 6 go the right way. This met our marks. The wrong one is Mg's."], "members": [{"member": "Hf0.5Zr0.5O2", "note": "Its own record lists a doubt. The cell that is listed as tetragonal is so only on average. It has distorted with the cell's own period, and only 36% of the Hf and Zr that could have eight bonds keep them. An undistorted tetragonal phase would lie higher.", "r²SCAN": -4.1, "PBEsol": -7.5, "LDA": -15.2, "HSE06": -7.8}, {"member": "HfO2", "note": "Its own record lists a doubt. The cell that is listed as tetragonal is so only on average. It has distorted with the cell's own period, and only 36% of the Hf and Zr that could have eight bonds keep them. An undistorted tetragonal phase would lie higher.", "r²SCAN": 2.0, "PBEsol": -1.2, "LDA": -5.3, "HSE06": -3.3}, {"member": "ZrO2", "note": "Its own record lists a doubt. The cell that is listed as tetragonal is so only on average. It has distorted with the cell's own period, and only 44% of the Hf and Zr that could have eight bonds keep them. An undistorted tetragonal phase would lie higher.", "r²SCAN": 0.5, "PBEsol": -2.6, "LDA": -13.9, "HSE06": -0.8}]}, {"quantity": "the best-oriented polar phase's energy over that of the polar phase in the film's named orientation, in meV per formula unit", "methods_and_checks": ["DFT, from structures that the learned potential PET-MAD proposed. Each semilocal functional has its own relaxations, and any other method is a single point on those of r²SCAN+rVV10. A film is a bulk cell, strained from its own composition's stress-free polar phase. This phase takes its lowest orientation on that plane in r²SCAN+rVV10, while the polar one that it's set against isn't turned. The other methods mostly keep that orientation, which needn't be their lowest. The nearest checks against measurements follow, for r²SCAN+rVV10. The tetragonal phase's energy over the monoclinic's at 0 K, against the heats of that change in hot HfO2 and ZrO2: 28% too high on 2 values (mark 30%); the change is 98% off. This missed our marks. Whether the dopants with which one lab found a high remanent polarisation (Y, La, Sr, Ba, Nd, Sm and Er) favour polar over monoclinic HfO2, at 6.25%, more than those with a low one (Al, Ga, In, Mg, Co and Ni): 42 of 42 pairs go the right way. This met our marks. The order within either group wasn't tested. Which way HfO2's phases move with more Y, Sr, Ba, Mg or Ce, against experiment: 5 of 6 go the right way. This met our marks. The wrong one is Mg's."], "members": [{"member": "Hf0.5Zr0.5O2", "r²SCAN+rVV10": 0.0, "r²SCAN": 0.0, "PBEsol": 0.0, "LDA": 0.0, "HSE06": 0.0}, {"member": "HfO2", "r²SCAN+rVV10": 0.0, "r²SCAN": 0.0, "PBEsol": 0.0, "LDA": 0.0, "HSE06": 0.0}, {"member": "ZrO2", "r²SCAN+rVV10": 0.0, "r²SCAN": 0.0, "PBEsol": 0.0, "LDA": 0.0, "HSE06": 0.0}], "agreement": {"margin": 2.0, "all methods": {"on_each_member's_sign": {"agree": 0, "disagree": 0, "too_close_to_tell": 3}, "on_each_pair's_order": {"agree": 0, "disagree": 0, "too_close_to_tell": 3}}, "r²SCAN against r²SCAN+rVV10": {"on_each_member's_sign": {"agree": 0, "disagree": 0, "too_close_to_tell": 3}, "on_each_pair's_order": {"agree": 0, "disagree": 0, "too_close_to_tell": 3}, "mean_difference": 0.0, "mean_absolute_difference_as_percent_of_the_mean_size": null, "mean_absolute_difference_in_changes_between_members_as_percent_of_their_mean_size": null}, "PBEsol against r²SCAN+rVV10": {"on_each_member's_sign": {"agree": 0, "disagree": 0, "too_close_to_tell": 3}, "on_each_pair's_order": {"agree": 0, "disagree": 0, "too_close_to_tell": 3}, "mean_difference": 0.0, "mean_absolute_difference_as_percent_of_the_mean_size": null, "mean_absolute_difference_in_changes_between_members_as_percent_of_their_mean_size": null}, "LDA against r²SCAN+rVV10": {"on_each_member's_sign": {"agree": 0, "disagree": 0, "too_close_to_tell": 3}, "on_each_pair's_order": {"agree": 0, "disagree": 0, "too_close_to_tell": 3}, "mean_difference": 0.0, "mean_absolute_difference_as_percent_of_the_mean_size": null, "mean_absolute_difference_in_changes_between_members_as_percent_of_their_mean_size": null}, "HSE06 against r²SCAN+rVV10": {"on_each_member's_sign": {"agree": 0, "disagree": 0, "too_close_to_tell": 3}, "on_each_pair's_order": {"agree": 0, "disagree": 0, "too_close_to_tell": 3}, "mean_difference": 0.0, "mean_absolute_difference_as_percent_of_the_mean_size": null, "mean_absolute_difference_in_changes_between_members_as_percent_of_their_mean_size": null}}}, {"quantity": "the polar phase's gap, in eV", "methods_and_checks": ["DFT, from structures that the learned potential PET-MAD proposed. Each semilocal functional has its own relaxations, and any other method is a single point on those of r²SCAN+rVV10. A film is a bulk cell, strained from its own composition's stress-free polar phase. The gap counts a defect's level. The nearest checks against measurements follow. The HSE06 gap, against a film of Hf0.5Zr0.5O2: 6% too high on 1 value (mark 10%). This met our marks."], "members": [{"member": "Hf0.5Zr0.5O2", "r²SCAN+rVV10": 4.01, "r²SCAN": 4.06, "PBEsol": 3.55, "LDA": 3.52, "HSE06": 5.11}, {"member": "HfO2", "r²SCAN+rVV10": 4.08, "r²SCAN": 4.14, "PBEsol": 3.6, "LDA": 3.55, "HSE06": 5.19}, {"member": "ZrO2", "r²SCAN+rVV10": 3.94, "r²SCAN": 3.99, "PBEsol": 3.49, "LDA": 3.46, "HSE06": 5.04}], "agreement": {"margin": 0.03, "all methods": {"on_each_member's_sign": {"agree": 3, "disagree": 0}, "on_each_pair's_order": {"agree": 2, "disagree": 0, "too_close_to_tell": 1}}, "r²SCAN against r²SCAN+rVV10": {"on_each_member's_sign": {"agree": 3, "disagree": 0}, "on_each_pair's_order": {"agree": 3, "disagree": 0}, "mean_difference": 0.0533, "mean_absolute_difference_as_percent_of_the_mean_size": 1.3, "mean_absolute_difference_in_changes_between_members_as_percent_of_their_mean_size": 7.1}, "PBEsol against r²SCAN+rVV10": {"on_each_member's_sign": {"agree": 3, "disagree": 0}, "on_each_pair's_order": {"agree": 3, "disagree": 0}, "mean_difference": -0.463, "mean_absolute_difference_as_percent_of_the_mean_size": 11.6, "mean_absolute_difference_in_changes_between_members_as_percent_of_their_mean_size": 21.4}, "LDA against r²SCAN+rVV10": {"on_each_member's_sign": {"agree": 3, "disagree": 0}, "on_each_pair's_order": {"agree": 2, "disagree": 0, "too_close_to_tell": 1}, "mean_difference": -0.5, "mean_absolute_difference_as_percent_of_the_mean_size": 12.5, "mean_absolute_difference_in_changes_between_members_as_percent_of_their_mean_size": 35.7}, "HSE06 against r²SCAN+rVV10": {"on_each_member's_sign": {"agree": 3, "disagree": 0}, "on_each_pair's_order": {"agree": 3, "disagree": 0}, "mean_difference": 1.1, "mean_absolute_difference_as_percent_of_the_mean_size": 27.5, "mean_absolute_difference_in_changes_between_members_as_percent_of_their_mean_size": 7.1}}}, {"quantity": "the barrier to uniform reversal across the cation planes, in meV per formula unit", "methods_and_checks": ["DFT, from structures that the learned potential PET-MAD proposed. Each semilocal functional has its own relaxations, and any other method is a single point on those of r²SCAN+rVV10. A film is a bulk cell, strained from its own composition's stress-free polar phase. A barrier is its top over the starting state, so it leaves out the larger climb from any lower structure on the way. Barriers have no measured values. The nearest checks against measurements follow, for r²SCAN+rVV10. The steepest slope of a uniform reversal's energy against its polarisation, on the route where it's least, against the coercive fields along c of (111) HfO2 films with Ce, Y or Zr: 7.7 times as large on 5 values (mark 50%). This missed our marks. Films switch by nuclei and moving walls."], "members": [{"member": "Hf0.5Zr0.5O2", "r²SCAN+rVV10": 133.1, "r²SCAN": 142.0, "PBEsol": 133.7, "LDA": 133.5, "HSE06": 155.7}, {"member": "HfO2", "r²SCAN+rVV10": 145.5, "r²SCAN": 154.6, "PBEsol": 145.1, "LDA": 144.5, "HSE06": 167.0}, {"member": "ZrO2", "r²SCAN+rVV10": 120.5, "r²SCAN": 129.7, "PBEsol": 122.9, "LDA": 122.6, "HSE06": 145.6}], "agreement": {"margin": 2.0, "all methods": {"on_each_member's_sign": {"agree": 3, "disagree": 0}, "on_each_pair's_order": {"agree": 3, "disagree": 0}}, "r²SCAN against r²SCAN+rVV10": {"on_each_member's_sign": {"agree": 3, "disagree": 0}, "on_each_pair's_order": {"agree": 3, "disagree": 0}, "mean_difference": 9.07, "mean_absolute_difference_as_percent_of_the_mean_size": 6.8, "mean_absolute_difference_in_changes_between_members_as_percent_of_their_mean_size": 1.2}, "PBEsol against r²SCAN+rVV10": {"on_each_member's_sign": {"agree": 3, "disagree": 0}, "on_each_pair's_order": {"agree": 3, "disagree": 0}, "mean_difference": 0.867, "mean_absolute_difference_in_changes_between_members_as_percent_of_their_mean_size": 11.2}, "LDA against r²SCAN+rVV10": {"on_each_member's_sign": {"agree": 3, "disagree": 0}, "on_each_pair's_order": {"agree": 3, "disagree": 0}, "mean_difference": 0.5, "mean_absolute_difference_in_changes_between_members_as_percent_of_their_mean_size": 12.4}, "HSE06 against r²SCAN+rVV10": {"on_each_member's_sign": {"agree": 3, "disagree": 0}, "on_each_pair's_order": {"agree": 3, "disagree": 0}, "mean_difference": 23.1, "mean_absolute_difference_as_percent_of_the_mean_size": 17.3, "mean_absolute_difference_in_changes_between_members_as_percent_of_their_mean_size": 14.4}}}, {"quantity": "the barrier on the lowest free path found, in meV per formula unit", "methods_and_checks": ["DFT, from structures that the learned potential PET-MAD proposed. Each semilocal functional has its own relaxations, and any other method is a single point on those of r²SCAN+rVV10. A film is a bulk cell, strained from its own composition's stress-free polar phase. A barrier is its top over the starting state, so it leaves out the larger climb from any lower structure on the way. On a free path the rows of atoms needn't reverse in step, so its barrier depends on the cell's size. The main method is r²SCAN+rVV10. The other methods have only the saddle that is highest in the main one. Barriers have no measured values. The nearest checks against measurements follow, for r²SCAN+rVV10. The steepest slope of a uniform reversal's energy against its polarisation, on the route where it's least, against the coercive fields along c of (111) HfO2 films with Ce, Y or Zr: 7.7 times as large on 5 values (mark 50%). This missed our marks. Films switch by nuclei and moving walls."], "members": [{"member": "Hf0.5Zr0.5O2", "note": "Not every route had a reversed state to search towards.", "r²SCAN+rVV10": 24.8, "r²SCAN": 30.0, "PBEsol": 27.0, "LDA": 24.9, "HSE06": 35.1}, {"member": "HfO2", "r²SCAN+rVV10": 29.6, "r²SCAN": 28.9, "PBEsol": 26.8, "LDA": 29.0, "HSE06": 30.0}, {"member": "ZrO2", "note": "Not every route had a reversed state to search towards.", "r²SCAN+rVV10": 23.8, "r²SCAN": 29.2, "PBEsol": 26.0, "LDA": 24.5, "HSE06": 35.2}], "agreement": {"margin": 2.0, "all methods": {"on_each_member's_sign": {"agree": 3, "disagree": 0}, "on_each_pair's_order": {"agree": 0, "disagree": 2, "too_close_to_tell": 1}}, "r²SCAN against r²SCAN+rVV10": {"on_each_member's_sign": {"agree": 3, "disagree": 0}, "on_each_pair's_order": {"agree": 0, "disagree": 0, "too_close_to_tell": 3}, "mean_difference": 3.3, "mean_absolute_difference_as_percent_of_the_mean_size": 14.5, "mean_absolute_difference_in_changes_between_members_as_percent_of_their_mean_size": 105.2}, "PBEsol against r²SCAN+rVV10": {"on_each_member's_sign": {"agree": 3, "disagree": 0}, "on_each_pair's_order": {"agree": 0, "disagree": 0, "too_close_to_tell": 3}, "mean_difference": 0.533, "mean_absolute_difference_in_changes_between_members_as_percent_of_their_mean_size": 86.2}, "LDA against r²SCAN+rVV10": {"on_each_member's_sign": {"agree": 3, "disagree": 0}, "on_each_pair's_order": {"agree": 2, "disagree": 0, "too_close_to_tell": 1}, "mean_difference": 0.0667, "mean_absolute_difference_as_percent_of_the_mean_size": 1.8, "mean_absolute_difference_in_changes_between_members_as_percent_of_their_mean_size": 22.4}, "HSE06 against r²SCAN+rVV10": {"on_each_member's_sign": {"agree": 3, "disagree": 0}, "on_each_pair's_order": {"agree": 0, "disagree": 2, "too_close_to_tell": 1}, "mean_difference": 7.37, "mean_absolute_difference_as_percent_of_the_mean_size": 28.3, "mean_absolute_difference_in_changes_between_members_as_percent_of_their_mean_size": 189.7}}}, {"quantity": "the polarisation that reverses across the cation planes, in μC/cm²", "methods_and_checks": ["DFT, from structures that the learned potential PET-MAD proposed. Each semilocal functional has its own relaxations, and any other method is a single point on those of r²SCAN+rVV10. A film is a bulk cell, strained from its own composition's stress-free polar phase. The nearest checks against measurements follow, for r²SCAN+rVV10. The polarisation by the tetragonal route, against spontaneous ones inferred from Y-doped HfO2 films: 12% off on 3 values (mark 20%). This met our marks. That polarisation, against √3 times the remanent one of (111) HfO2 films with Ce, Y or Zr: 2.1 times as large on 5 values (mark 20%); the changes are 46% off; 2 of 2 go the right way. This missed our marks. A remanent value counts only the part of a film that is polar and switches."], "members": [{"member": "Hf0.5Zr0.5O2", "r²SCAN+rVV10": 62.3, "r²SCAN": 63.6, "PBEsol": 62.6, "LDA": 62.5}, {"member": "HfO2", "r²SCAN+rVV10": 63.2, "r²SCAN": 64.4, "PBEsol": 63.3, "LDA": 63.0}, {"member": "ZrO2", "r²SCAN+rVV10": 62.2, "r²SCAN": 63.5, "PBEsol": 62.5, "LDA": 62.7}], "agreement": {"margin": 0.3, "all methods": {"on_each_member's_sign": {"agree": 3, "disagree": 0}, "on_each_pair's_order": {"agree": 1, "disagree": 0, "too_close_to_tell": 2}}, "r²SCAN against r²SCAN+rVV10": {"on_each_member's_sign": {"agree": 3, "disagree": 0}, "on_each_pair's_order": {"agree": 2, "disagree": 0, "too_close_to_tell": 1}, "mean_difference": 1.27, "mean_absolute_difference_as_percent_of_the_mean_size": 2.0, "mean_absolute_difference_in_changes_between_members_as_percent_of_their_mean_size": 10.0}, "PBEsol against r²SCAN+rVV10": {"on_each_member's_sign": {"agree": 3, "disagree": 0}, "on_each_pair's_order": {"agree": 2, "disagree": 0, "too_close_to_tell": 1}, "mean_difference": 0.233, "mean_absolute_difference_as_percent_of_the_mean_size": 0.4, "mean_absolute_difference_in_changes_between_members_as_percent_of_their_mean_size": 20.0}, "LDA against r²SCAN+rVV10": {"on_each_member's_sign": {"agree": 3, "disagree": 0}, "on_each_pair's_order": {"agree": 1, "disagree": 0, "too_close_to_tell": 2}, "mean_difference": 0.167, "mean_absolute_difference_as_percent_of_the_mean_size": 0.5, "mean_absolute_difference_in_changes_between_members_as_percent_of_their_mean_size": 70.0}}}]}